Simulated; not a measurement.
{"material": "amorphous SiO₂/largely crystalline HfO₂ with an oxide layer of 50% Mg and 50% Sc, at 10.9×10¹⁴ cations/cm²", "family": "thinner and thicker dipole layers between amorphous silica and largely crystalline hafnia", "design": {"dopant": "Sc", "codopant": "Mg", "share": 50, "cations": 12}, "added_cations_1e14_per_cm2": {"Mg": 5.44, "Sc": 5.44}, "method": "Learned potentials made this structure. NEP89 quenched the two films, and PET-MAD relaxed them, and then, with every mass set to 25 u, melted the middle of the stack at 5000 K, held it at 3200 K for 4.5 ps, cooled it to 1400 K in 9 ps and then to 100 K, and relaxed it. r²SCAN at 500 eV (PAW, Γ point, dipole correction) then relaxed it for up to 12 steps, towards 0.12 eV/Å. Atoms tagged 0 stayed where the potentials put them, and those tagged 2 moved as one body. The undoped stacks' and crystalline oxides' values were calculated beforehand in the DFT code, with the same PAW files. A threshold shift is the vacuum step of a blank, which is the same stack with a layer of HfO₂, less this stack's. The blank's layer has as many cations as this one. What HSE06 adds to the blank is taken from a blank with eight. No cell was tested for whether bonds still join the silica to the hafnia.", "check_against_measurements": "At this dose the method failed its check. With La, Al and Y, mean shifts from the blank were 0.37 V off, where predicting no shift gives 0.29, though the three came out in the measured order. From the stack with no layer, which wasn't the check's zero, they were 0.20 V off. The measured values were interpolated or scaled from other doses, and the other elements and quantities are unchecked at this one. Measured with Mg alone, in other stacks: −0.2 V (Ritzenthaler et al., ICICDT 2015) and −0.5 V (Sato et al., VLSI Symposium 2008), both at unknown doses. Measured with Sc alone, in other stacks: −0.05 V for a whole film of its oxide, with fixed charge taken out (Adachi et al., ECS Transactions 11(4), 157, 2007).", "limits": "There is no silicon channel, gate metal or fixed charge, and the layer was put at the interface by hand. The potentials have no explicit long-range electrostatics. PET-MAD's energies favour large dipoles more than r²SCAN's do, so it probably exaggerates differences between layers. The slab's free faces can set its gap. The melt's height is fixed by an assumed volume for each oxide, which the added thickness mostly repeats.", "note": "This is one small glass. Its step scatters from glass to glass by 0.6 to 1.2 V, depending on the layer, so only the mean of many is a prediction. A state's shares are as the DFT code divides it among the atoms, and another division would give other shares.", "zero_of_the_shifts": "The blank only adds HfO₂ to HfO₂, which should shift nothing, yet its vacuum step lies 0.41 ± 0.05 V from that of the stack with no layer, for an unknown cause. So the zero of these shifts is unsure by about that much, and those from the blank were mostly more negative than the measured ones.", "threshold_shift_of_all_cells_V": {"mean": -0.558, "standard_error": 0.078, "cells": 127, "mean_from_the_stack_with_no_layer": -0.146}, "r2SCAN": {"vacuum_step_hafnia_less_silica_eV": -1.186, "slab_gap_eV": 4.497, "highest_filled_state_shares": {"Si": 0.0, "O": 0.95, "Hf": 0.05, "Mg": 0.0, "Sc": 0.0}, "lowest_empty_state_shares": {"Si": 0.0, "O": 0.39, "Hf": 0.61, "Mg": 0.0, "Sc": 0.0}, "threshold_shift_V": -0.267, "largest_force_left_eV_per_angstrom": 0.079, "dopants": {"Mg": {"effective_coordination_number": 4.12, "oxygen_bond_angstrom": 2.031, "share_of_its_oxygens_on_Si": 0.6, "share_of_its_oxygens_on_Hf": 0.6}, "Sc": {"effective_coordination_number": 5.26, "oxygen_bond_angstrom": 2.097, "share_of_its_oxygens_on_Si": 0.46, "share_of_its_oxygens_on_Hf": 0.58}}, "Si_O_Si_bridges": 37, "oxygens_on_one_Si": 22, "O_O_bonds": 0}, "structure_from_the_learned_potentials": {"cell_angstrom": [10.5, 10.5, 29.0], "elements": "Si O O O O Si O Si O O O O O O O O Si O O O O Si Si O Si Si Si Si O O O O O O O O O Si O O O Si Si O O O Si O Si Si Si Si O O Si O O O O O O O Si Si O O Si Si O Si O O O O O O O Hf O O O O O O Hf Hf Hf Hf Hf Hf Hf O O Hf Hf Hf Hf Hf Hf Hf Hf Hf Hf O O O O O Hf O O O Hf O O Hf O O O O O O O O O O O O O Hf O O Hf O O O O O Hf O O O O O O O O Mg Sc O Mg Mg O O Mg Sc Sc O O Sc O Mg O Mg Sc O O O Sc O O", "tags": "000001100110010111111111100010001000000110111110011101001001010011111110221112121112121112222121111112212212211121221112221222122211222211122112111111111111111111111111111", "positions_angstrom": [[9.438, 1.567, 7.278], [3.667, 6.087, 7.437], [10.252, 8.343, 5.657], [7.912, 2.169, 7.43], [0.241, 3.894, 8.559], [0.909, 9.472, 10.785], [9.016, 3.5, 10.086], [0.986, 3.529, 7.185], [6.335, 0.138, 7.192], [7.388, 5.353, 10.581], [3.296, 9.996, 14.044], [3.45, 8.221, 8.96], [4.907, 9.695, 5.3], [0.988, 2.44, 10.723], [9.073, 8.654, 8.156], [4.52, 4.811, 15.4], [10.316, 5.778, 13.063], [7.311, 1.651, 11.408], [10.103, 2.421, 12.89], [1.547, 0.949, 15.557], [2.106, 1.428, 12.92], [5.928, 6.016, 10.872], [7.106, 8.683, 11.424], [2.116, 8.686, 16.004], [8.96, 5.148, 10.203], [6.342, 1.71, 7.547], [2.511, 9.424, 8.37], [1.383, 8.343, 5.861], [0.375, 8.115, 10.085], [2.467, 2.821, 7.308], [5.47, 8.047, 7.241], [5.261, 2.635, 6.731], [0.025, 3.54, 18.36], [9.355, 0.16, 6.497], [1.267, 4.969, 6.511], [10.402, 2.577, 6.422], [9.43, 6.233, 8.897], [3.481, 10.419, 5.712], [10.253, 1.352, 8.672], [1.914, 10.203, 9.659], [5.303, 6.423, 9.42], [2.72, 5.62, 6.191], [3.737, 6.219, 15.48], [9.903, 5.392, 11.522], [5.946, 1.689, 9.131], [5.016, 4.951, 11.722], [5.642, 1.602, 15.056], [7.583, 8.795, 5.912], [6.082, 9.27, 6.377], [6.117, 0.937, 10.568], [2.634, 0.959, 14.428], [9.437, 7.775, 9.426], [2.229, 6.995, 5.427], [4.78, 1.313, 11.437], [9.071, 9.065, 6.568], [2.196, 9.582, 5.142], [7.53, 7.597, 15.532], [1.453, 8.596, 7.467], [3.56, 4.339, 5.524], [8.316, 8.057, 10.551], [3.37, 10.364, 7.352], [10.225, 10.391, 11.292], [4.518, 7.212, 8.249], [3.714, 2.834, 6.211], [7.64, 9.436, 12.757], [10.363, 4.669, 14.289], [8.398, 6.321, 15.029], [1.125, 2.687, 12.343], [1.986, 3.35, 16.79], [10.371, 2.719, 9.611], [6.32, 9.812, 10.499], [3.457, 1.497, 5.281], [0.25, 9.992, 21.832], [3.754, 2.218, 22.04], [4.65, 4.139, 17.976], [6.926, 8.748, 18.186], [3.828, 9.117, 18.036], [7.252, 0.746, 23.42], [7.619, 1.126, 18.651], [7.248, 9.992, 21.833], [8.9, 9.466, 16.563], [3.624, 1.555, 18.226], [2.074, 3.761, 20.018], [5.5, 7.152, 23.851], [7.113, 10.074, 19.714], [3.752, 0.744, 23.419], [1.706, 2.218, 18.516], [7.325, 5.01, 19.666], [1.806, 8.357, 13.887], [2.001, 8.583, 22.316], [9.001, 3.336, 22.336], [8.999, 4.71, 23.805], [2.002, 1.896, 23.856], [5.287, 7.5, 18.541], [5.501, 8.582, 22.316], [8.604, 7.722, 17.585], [2.059, 7.502, 17.724], [0.38, 9.878, 19.651], [3.98, 4.8, 19.724], [0.469, 4.597, 16.483], [3.697, 10.327, 19.678], [7.25, 6.002, 23.43], [3.75, 6.003, 23.43], [5.584, 3.53, 20.249], [9.0, 7.151, 23.851], [5.499, 9.957, 23.783], [5.601, 6.091, 20.012], [1.999, 4.71, 23.805], [5.502, 3.334, 22.337], [5.368, 8.777, 20.188], [7.349, 3.711, 18.133], [3.418, 6.546, 18.884], [0.25, 6.002, 23.429], [1.905, 0.801, 20.022], [3.749, 4.742, 21.851], [0.252, 0.746, 23.419], [6.394, 2.465, 13.928], [5.44, 0.77, 19.929], [5.82, 2.441, 16.439], [0.25, 4.744, 21.849], [5.5, 4.711, 23.804], [7.251, 4.744, 21.85], [1.992, 8.725, 20.067], [0.251, 2.221, 22.04], [9.004, 9.955, 23.784], [2.0, 7.152, 23.849], [6.864, 6.239, 17.809], [3.751, 7.466, 22.034], [0.25, 7.465, 22.032], [9.001, 8.581, 22.316], [8.967, 6.249, 19.378], [8.94, 3.736, 20.285], [2.003, 3.335, 22.336], [9.002, 1.894, 23.858], [7.25, 7.465, 22.033], [7.253, 2.22, 22.042], [9.541, 3.101, 16.194], [9.481, 6.272, 16.308], [0.017, 4.947, 19.764], [5.504, 1.895, 23.858], [2.002, 9.957, 23.784], [0.869, 5.893, 18.188], [8.992, 9.169, 20.086], [3.746, 9.991, 21.831], [6.102, 7.424, 11.706], [3.96, 1.852, 14.849], [4.527, 7.291, 16.446], [3.125, 5.479, 12.655], [8.846, 0.713, 12.427], [1.189, 6.627, 12.99], [3.319, 0.142, 11.908], [3.834, 3.181, 16.429], [1.973, 3.985, 12.625], [7.607, 4.892, 15.008], [4.15, 9.273, 15.977], [5.792, 2.267, 18.604], [8.81, 3.029, 14.456], [0.211, 0.801, 18.124], [0.137, 9.178, 14.351], [0.344, 9.943, 16.229], [0.27, 8.53, 18.003], [8.945, 2.374, 17.972], [2.019, 9.15, 11.945], [5.734, 3.023, 12.196], [6.305, 4.626, 16.602], [8.553, 0.925, 14.406], [9.044, 6.688, 13.585], [3.535, 6.899, 14.014], [7.758, 9.64, 14.902], [5.844, 10.489, 15.297], [2.212, 6.043, 16.116]]}, "structure_after_r2SCAN": {"cell_angstrom": [10.5, 10.5, 29.0], "elements": "Si O O O O Si O Si O O O O O O O O Si O O O O Si Si O Si Si Si Si O O O O O O O O O Si O O O Si Si O O O Si O Si Si Si Si O O Si O O O O O O O Si Si O O Si Si O Si O O O O O O O Hf O O O O O O Hf Hf Hf Hf Hf Hf Hf O O Hf Hf Hf Hf Hf Hf Hf Hf Hf Hf O O O O O Hf O O O Hf O O Hf O O O O O O O O O O O O O Hf O O Hf O O O O O Hf O O O O O O O O Mg Sc O Mg Mg O O Mg Sc Sc O O Sc O Mg O Mg Sc O O O Sc O O", "tags": "000001100110010111111111100010001000000110111110011101001001010011111110221112121112121112222121111112212212211121221112221222122211222211122112111111111111111111111111111", "positions_angstrom": [[9.438, 1.567, 7.278], [3.667, 6.087, 7.437], [10.252, 8.343, 5.657], [7.912, 2.169, 7.43], [0.241, 3.894, 8.559], [0.869, 9.587, 10.71], [8.987, 3.528, 10.07], [0.986, 3.529, 7.185], [6.335, 0.138, 7.192], [7.359, 5.373, 10.592], [3.212, 10.29, 13.978], [3.45, 8.221, 8.96], [4.907, 9.695, 5.3], [0.979, 2.547, 10.691], [9.073, 8.654, 8.156], [4.368, 5.172, 15.222], [10.229, 6.028, 12.968], [7.335, 1.706, 11.391], [10.048, 2.63, 12.827], [1.486, 1.298, 15.481], [2.042, 1.669, 12.831], [5.929, 6.103, 10.876], [7.118, 8.768, 11.406], [1.946, 9.057, 15.864], [8.928, 5.172, 10.178], [6.342, 1.71, 7.547], [2.511, 9.424, 8.37], [1.383, 8.343, 5.861], [0.37, 8.178, 10.078], [2.467, 2.821, 7.308], [5.47, 8.047, 7.241], [5.261, 2.635, 6.731], [-0.138, 3.943, 18.191], [9.355, 0.16, 6.497], [1.267, 4.969, 6.511], [10.402, 2.577, 6.422], [9.43, 6.233, 8.897], [3.481, 10.419, 5.712], [10.253, 1.352, 8.672], [1.887, 10.273, 9.582], [5.334, 6.467, 9.409], [2.72, 5.62, 6.191], [3.606, 6.59, 15.322], [9.861, 5.489, 11.476], [5.952, 1.728, 9.122], [4.965, 5.08, 11.702], [5.525, 1.957, 14.951], [7.583, 8.795, 5.912], [6.082, 9.27, 6.377], [6.138, 0.996, 10.567], [2.558, 1.26, 14.337], [9.438, 7.784, 9.429], [2.229, 6.995, 5.427], [4.793, 1.421, 11.406], [9.071, 9.065, 6.568], [2.196, 9.582, 5.142], [7.347, 7.906, 15.336], [1.453, 8.596, 7.467], [3.56, 4.339, 5.524], [8.314, 8.105, 10.541], [3.37, 10.364, 7.352], [10.174, 10.513, 11.162], [4.518, 7.212, 8.249], [3.714, 2.834, 6.211], [7.623, 9.576, 12.716], [10.275, 4.945, 14.196], [8.244, 6.648, 14.855], [1.062, 2.918, 12.281], [1.839, 3.756, 16.61], [10.336, 2.734, 9.596], [6.311, 9.872, 10.475], [3.457, 1.497, 5.281], [0.09, 10.492, 21.644], [3.594, 2.718, 21.852], [4.489, 4.578, 17.798], [6.793, 9.134, 18.016], [3.692, 9.545, 17.859], [7.093, 1.246, 23.233], [7.454, 1.531, 18.458], [7.089, 10.492, 21.646], [8.765, 9.763, 16.396], [3.474, 1.991, 18.054], [1.909, 4.216, 19.831], [5.341, 7.652, 23.664], [6.955, 10.494, 19.525], [3.592, 1.244, 23.231], [1.534, 2.634, 18.327], [7.16, 5.443, 19.482], [1.679, 8.634, 13.795], [1.841, 9.083, 22.128], [8.842, 3.836, 22.148], [8.84, 5.21, 23.617], [1.843, 2.396, 23.668], [5.13, 7.929, 18.373], [5.342, 9.082, 22.128], [8.453, 8.055, 17.447], [1.887, 7.9, 17.566], [0.22, 10.316, 19.465], [3.817, 5.244, 19.538], [0.304, 4.962, 16.303], [3.543, 10.783, 19.487], [7.091, 6.502, 23.243], [3.591, 6.503, 23.242], [5.437, 3.995, 20.065], [8.841, 7.651, 23.663], [5.34, 10.457, 23.595], [5.438, 6.541, 19.836], [1.839, 5.21, 23.617], [5.343, 3.834, 22.149], [5.207, 9.238, 20.0], [7.196, 4.126, 17.964], [3.251, 6.986, 18.734], [0.091, 6.502, 23.241], [1.74, 1.252, 19.834], [3.59, 5.242, 21.663], [0.092, 1.246, 23.231], [6.34, 2.751, 13.822], [5.292, 1.215, 19.756], [5.677, 2.84, 16.301], [0.09, 5.244, 21.662], [5.341, 5.211, 23.617], [7.092, 5.244, 21.662], [1.85, 9.195, 19.898], [0.092, 2.721, 21.853], [8.844, 10.455, 23.596], [1.84, 7.652, 23.662], [6.709, 6.633, 17.643], [3.592, 7.966, 21.846], [0.09, 7.965, 21.845], [8.842, 9.081, 22.128], [8.822, 6.687, 19.185], [8.779, 4.197, 20.103], [1.843, 3.835, 22.148], [8.842, 2.394, 23.67], [7.091, 7.965, 21.845], [7.094, 2.72, 21.854], [9.387, 3.438, 16.04], [9.328, 6.633, 16.132], [-0.128, 5.366, 19.576], [5.344, 2.395, 23.67], [1.843, 10.457, 23.596], [0.714, 6.298, 17.999], [8.834, 9.623, 19.921], [3.587, 10.491, 21.643], [6.119, 7.506, 11.703], [3.862, 2.202, 14.702], [4.382, 7.663, 16.295], [3.1, 5.692, 12.599], [8.896, 0.819, 12.433], [1.074, 6.906, 12.906], [3.262, 0.357, 11.863], [3.687, 3.557, 16.278], [1.888, 4.235, 12.547], [7.476, 5.211, 14.851], [4.008, 9.648, 15.841], [5.64, 2.695, 18.445], [8.666, 3.289, 14.314], [0.028, 1.223, 17.946], [0.037, 9.588, 14.141], [0.171, 10.329, 16.037], [0.127, 8.943, 17.856], [8.782, 2.774, 17.805], [1.988, 9.352, 11.878], [5.693, 3.176, 12.062], [6.154, 5.028, 16.432], [8.454, 1.179, 14.356], [8.946, 6.952, 13.424], [3.451, 7.244, 13.843], [7.547, 9.943, 14.828], [5.696, 10.852, 15.228], [2.066, 6.449, 15.921]]}, "run_times": ["melt and quench of 2 cells with the learned potential PET-MAD, 64 runs (171 atoms): 2,186 to 6,576 s each on 4 vCPUs (AMD EPYC, Intel Xeon).", "r²SCAN relaxation, 127 runs (171 atoms): 106 to 808 s each on 16 vCPUs (AMD EPYC, Intel Xeon).", "HSE06 single point, 4 runs (171 atoms): 643 to 748 s each on 16 vCPUs (AMD EPYC)."]}